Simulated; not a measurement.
{"formula": "Zr2VMo3", "space_group": "R-3m", "property": "plasma frequency and Fermi velocity", "method": {"name": "r²SCAN", "program": "The DFT code and BoltzTraP2 26.3.1", "known_error": "In our tests on 28 metals, its plasma frequencies missed the measured ones by 13% in the median and were mostly too high, most of all in the magnets Fe and FeSn, at 1.7 and 2.6 times the measured."}, "notes": ["BoltzTraP2 interpolated the bands from 198 irreducible k-points. The sums over the Fermi surface are at 300 K, without spin–orbit coupling. The plasma frequency is Drude's, unscreened. All electrons are taken to have one mean free path λ, which isn't calculated. Correlations that make electrons heavier are left out."], "structure": {"cell": {"a": 5.317, "c": 13.082}, "sites": [["Zr", "6c", 0, 0, 0.375], ["V", "3a", 0, 0, 0], ["Mo", "9d", 0.5, 0, 0.5]], "relaxed_in": "r²SCAN", "starting_structure": "a calculated one from the Alexandria database"}, "values": {"plasma_frequency_eV": 4.41, "rms_fermi_velocity_1e5_m_per_s": 4.29, "resistivity_times_mean_free_path_1e-16_ohm_m2": 12.4, "lowest_plasma_frequency_eV": 3.57, "highest_plasma_frequency_eV": 4.78, "resistivity_times_mean_free_path_along_best_axis_1e-16_ohm_m2": 10.8, "resistivity_times_mean_free_path_along_worst_axis_1e-16_ohm_m2": 17.2}, "ground_state": {"method": "r²SCAN", "program": "dft", "energy_above_hull_meV_per_atom": 0, "magnetic_order": "none"}, "notes_on_the_results": {"notes": ["The plasma frequency is 4.78 eV in the ab plane and 3.57 along c, with a root mean square of 4.41. On their own k-mesh, these sums have 0.72 states per eV and atom at the Fermi level.", "The resistivity times λ is 10.8 × 10⁻¹⁶ Ω m² in the ab plane and 17.2 along c, with a harmonic mean of 12.4."]}, "run_times": {"this_property": ["r²SCAN single point with band energies, 2 runs (6 atoms, 432 k-points): 12 s (bands at 85 k-points) and 18 s (bands at 198 k-points) on 4 vCPUs (AMD EPYC).", "r²SCAN single point with band energies (6 atoms, 432 k-points, bands at 320 k-points): 9 s on 16 vCPUs (AMD EPYC).", "BoltzTraP2, band interpolation and Boltzmann transport, 2 runs (6 atoms, 8 bands): 7 s (85 irreducible k-points) and 7 s (198 irreducible k-points) on 4 vCPUs (AMD EPYC).", "Together these used 5.3 vCPU-minutes."]}}